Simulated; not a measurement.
{"formula": "Ba2NiTeO6", "space_group": "R-3m", "property": "relaxed structure and formation energy", "method": {"name": "r²SCAN+U (U = 2.4 eV on Ni)", "program": "dft", "known_error": "On oxides and halides with a U in our tests, it missed measured formation enthalpies by 0.03 eV per atom and volumes by 1% on average. Its competing phases and elements may have used any of our builds. Put on one zero, their energies agreed within 0.13 meV per atom in nine of ten, but about one magnetic run in fifty ended in another state."}, "notes": ["The values with spin–orbit coupling rest on a further run, with no atom moved and the spins started along c. All the others leave it out.", "The hull is built from a list of measured and predicted phases of these elements, in the same method. Most of those were relaxed by a learned potential and then loosely by DFT, which in a few left the potential's cell as it was.", "The energies of the metals with a U, and of O₂, F₂ and Cl₂, each have a shift that is fitted to measured formation enthalpies.", "A label such as Ba1 counts that element's sites, in the structure's order.", "The formation energy is relative to bcc Ba, Ni's fitted energy, trigonal Te and O₂'s fitted energy.", "Its gap is called direct or indirect in the zone of the magnetic cell, which is twice as large as the crystal's primitive cell and folds its bands.", "In our tests on oxides of divalent Mn or Ni, the gap in r²SCAN with a U was mostly too narrow, by up to 1.8 eV.", "r²SCAN+U can choose the wrong magnetic order, or give one to a crystal that really has none."], "caution": "Some of these results are doubtful; see the notes after them.", "structure": {"cell": {"a": 5.815, "c": 28.67}, "sites": [["Ba", "6c", 0, 0, 0.126], ["Ba", "6c", 0, 0, 0.2841], ["Ni", "6c", 0, 0, 0.4062], ["Te", "3a", 0, 0, 0], ["Te", "3b", 0, 0, 0.5], ["O", "18h", 0.1524, 0.8476, 0.4591], ["O", "18h", 0.1557, 0.8443, 0.0391]], "relaxed_in": "r²SCAN+U (U = 2.4 eV on Ni)", "before_relaxation": {"source": "a measured one from the Crystallography Open Database", "space_group": "R-3m", "cell": {"a": 5.797, "c": 28.595}, "sites": [["Ba", "6c", 0, 0, 0.1265], ["Ba", "6c", 0, 0, 0.284], ["Ni", "6c", 0, 0, 0.4055], ["Te", "3a", 0, 0, 0], ["Te", "3b", 0, 0, 0.5], ["O", "18h", 0.153, 0.847, 0.4593], ["O", "18h", 0.1563, 0.8437, 0.0392]]}}, "values": {"formation_energy_eV_per_atom": -2.204, "energy_above_hull_meV_per_atom": 0, "band_gap_eV": 3.32, "gap_is_direct": false, "least_direct_gap_eV": 3.36, "density_g_per_cm3": 6.61, "volume_Å3_per_atom": 13.99, "magnetic_order": "antiferromagnetic", "kind_of_order_is_decided_in_this_method": true, "net_moment_μB_per_formula_unit": 0.0, "formation_energy_with_spin_orbit_eV_per_atom": -2.196, "band_gap_with_spin_orbit_eV": 3.31, "dimensions_of_bonding": 3, "is_polar": false, "nearest_neighbours_Å": {"Te–O": 1.93, "Ni–O": 2.03, "Ba–O": 2.85}, "neighbours": {"Ba1 and Ba2": "12 O at 2.85 to 3.10 Å", "Ni": "6 O (3 at 2.03 and 3 at 2.16 Å) [NiO₆ octahedron, angles 76 to 99°]", "Te1 and Te2": "6 O at 1.93 Å [TeO₆ octahedron, angles 87 to 93°]", "O1 and O2": "1 Te at 1.93 Å, 1 Ni at 2.03 to 2.16 Å (Te–O–Ni 82 to 173°) and 4 Ba at 2.85 to 3.10 Å"}, "shortest_distances_of_other_pairs_Å": {"Ba–Ni": 3.43}, "lowest_mixture_of_other_formulas": [{"formula": "Ba3TeO6", "space_group": "P-1", "share_of_atoms": 0.5, "formation_energy_eV_per_atom": -2.586, "structure_is_by_analogy": true}, {"formula": "BaNi2TeO6", "space_group": "P312", "share_of_atoms": 0.5, "formation_energy_eV_per_atom": -1.749, "structure_is_from": "our own calculations"}], "energy_above_that_mixture_meV_per_atom": -36}, "measured": ["Measured at an unlisted temperature: a = 5.797 Å and c = 28.595 Å (Köhl et al., Zeitschrift für anorganische und allgemeine Chemie 392, 124, 1972; COD 1537536). The relaxed volume is 0.9% larger. In the measured cell, the relaxed fractional coordinates put every atom within 0.02 Å of its measured place.", "The measured magnetic order is antiferromagnetic, in collinear stripes, k = (0, 1/2, 1), at low temperature (quoted by Asai et al., arXiv:1708.08717, 2017).", "The measured Néel temperature is about 8.6 K, by magnetometry, on a polycrystal (Badola et al., arXiv:2311.08028, 2023).", "The measured direction of the moments is along c (quoted by Asai et al., arXiv:1708.08717, 2017).", "The measured Weiss temperature is −128 K, along c, from the magnetic susceptibility, on a single crystal (quoted by Asai et al., arXiv:1708.08717, 2017).", "The measured top of the magnon band is about 10 meV, at 2 K, by inelastic neutron scattering, on a polycrystal (Asai et al., arXiv:1708.08717, 2017).", "A real order can be non-collinear, or repeat over a longer distance than any of the few arrangements that are calculated.", "Measured: volume 13.87 Å³/atom (diffraction)."], "notes_on_the_results": {"notes": ["A learned potential took the relaxation's first steps, and DFT finished it. Its relaxation looked for no distortion of lower symmetry, except any that an order of spins or orbitals brings. A separate calculation of its harmonic phonons, in the same method, gave an imaginary mode. That may mean that the crystal would distort at 0 K, but in a metal or a magnet it can also be only an error of that calculation. These values are for the structure as given.", "Through its 12 O, Ba1 shares faces with 7 Ba, 3 Ni and 4 Te, and corners with 9 Ba and 3 Ni. Through its 12 O, Ba2 shares faces with 7 Ba, 4 Ni and 3 Te, and corners with 9 Ba and 3 Te. Through its 6 O, Ni shares faces with 7 Ba and 1 Te, and corners with 3 Ba and 3 Te. Through its 6 O, Te1 shares faces with 8 Ba, and corners with 6 Ni. Through its 6 O, Te2 shares faces with 6 Ba and 2 Ni, and corners with 6 Ba.", "Another structure of this formula, one from our own calculations in space group Fm-3m, lies 6 meV per atom above the crystal.", "The relaxed crystal is itself among the listed phases, one from the Materials Project, and the Materials Project or the COD lists a sample in its space group.", "Occupations of the d shells' natural orbitals, out of 1 for each spin, with U = 2.4 eV on Ni: Ni, majority 1.00 × 3, 0.99 × 2 and minority 1.00 × 2, 0.99, 0.14 × 2."]}, "run_times": {"relaxation_and_ground_state": ["r²SCAN+U single point, 6 runs: from 8 s (20 atoms, 32 k-points, light settings) to 17 s (40 atoms, 16 k-points, spin-polarised, light settings) on 4 vCPUs (AMD EPYC), summing to 81 s.", "r²SCAN+U single point, 7 runs (spin-polarised): from 10 s (40 atoms, 16 k-points, light settings) to 28 s (40 atoms, 100 k-points) on 16 vCPUs (AMD EPYC), summing to 1.8 min.", "r²SCAN+U relaxation (20 atoms, 32 k-points, spin-polarised, 5 steps): 14 s on 16 vCPUs (AMD EPYC).", "r²SCAN+U single point with band energies, 3 runs (40 atoms, spin-polarised): from 20 s (12 k-points, bands at 8 k-points) to 82 s (100 k-points, bands at 54 k-points) on 16 vCPUs (AMD EPYC), summing to 2.9 min.", "r²SCAN+U+SOC single point with band energies (40 atoms, 12 k-points, bands at 8 k-points): 4.5 min on 16 vCPUs (AMD EPYC).", "Together these used 2.6 vCPU-hours."]}}